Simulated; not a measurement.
{"formula": "C20H26MnN4O12S2", "space_group": "P-1", "property": "band gap", "method": {"name": "HSE06, without phonons or spin–orbit coupling", "program": "dft", "known_error": "In our tests on eight chalcogenides of divalent manganese, HSE06 missed the measured gap by 0.3 eV on average, and was about 1 eV too narrow in the one oxide."}, "notes": ["Coordinates of k are in the reciprocal axes of the conventional cell.", "The remaining notes are on the crystal's structure and ground state.", "r²SCAN+rVV10 can choose the wrong magnetic order, or give one to a crystal that really has none."], "caution": "The crystal's structure or ground state is in some doubt; see the notes after the results.", "values": {"band_gap_eV": 2.39, "gap_type": "direct", "valence_top_at": "zone-boundary point k = (0, 0, 0.5)", "conduction_bottom_at": "zone-boundary point k = (0, 0, 0.5)", "least_direct_gap_eV": 2.39}, "structure": {"cell": {"a": 6.768, "b": 9.286, "c": 9.921, "alpha": 74.83, "beta": 89.73, "gamma": 76.76}, "sites": [["N", "2i", 0.0319, 0.8006, 0.199], ["N", "2i", 0.4138, 0.3769, 0.8531], ["H", "2i", 0.0147, 0.0572, 0.6683], ["H", "2i", 0.0389, 0.2547, 0.4584], ["H", "2i", 0.072, 0.4206, 0.2907], ["H", "2i", 0.0835, 0.6355, 0.0897], ["H", "2i", 0.1004, 0.8387, 0.819], ["H", "2i", 0.2383, 0.0178, 0.4441], ["H", "2i", 0.3086, 0.8829, 0.8403], ["H", "2i", 0.3475, 0.603, 0.8606], ["H", "2i", 0.3709, 0.963, 0.5859], ["H", "2i", 0.3776, 0.3427, 0.9595], ["H", "2i", 0.4031, 0.7015, 0.6099], ["H", "2i", 0.4538, 0.7714, 0.4133], ["H", "2i", 0.4789, 0.1533, 0.8376], ["Mn", "1a", 0, 0, 0], ["C", "2i", 0.0004, 0.8265, 0.3251], ["C", "2i", 0.0081, 0.562, 0.4374], ["C", "2i", 0.0131, 0.287, 0.5554], ["C", "2i", 0.0474, 0.5343, 0.3065], ["C", "2i", 0.0562, 0.6553, 0.1919], ["C", "2i", 0.3922, 0.5271, 0.7939], ["C", "2i", 0.4258, 0.579, 0.6547], ["C", "2i", 0.4668, 0.272, 0.7811], ["C", "2i", 0.4821, 0.4735, 0.5751], ["C", "2i", 0.5019, 0.3173, 0.641], ["O", "2i", 0.1295, 0.1538, 0.2739], ["O", "2i", 0.194, 0.8479, 0.8901], ["O", "2i", 0.2439, 0.0869, 0.0601], ["O", "2i", 0.2798, 0.9337, 0.5283], ["O", "2i", 0.3024, 0.3166, 0.109], ["O", "2i", 0.4892, 0.0644, 0.2443], ["S", "2i", 0.2912, 0.1556, 0.1725]], "relaxed_in": "r²SCAN+rVV10", "starting_structure": "a measured one from the Crystallography Open Database"}, "ground_state": {"method": "r²SCAN+rVV10", "program": "dft", "energy_above_hull_meV_per_atom": 169, "band_gap_eV": 0.78, "magnetic_order": "ferromagnetic", "kind_of_order_is_decided_in_this_method": false}, "notes_on_the_results": {"notes": ["Both edges belong to the majority spin.", "The valence bands are as high at the zone-boundary point k = (0.5, 0, −0.5), to within 0.01 eV.", "The remaining notes are on the crystal's structure and ground state.", "The magnetic order is undecided, since the lowest states are too close to rank with confidence."]}, "run_times": {"this_property": ["HSE06 single point with band energies (65 atoms, 12 k-points, bands at 6 k-points, spin-polarised): 87 s on 16 vCPUs (AMD EPYC)."]}}